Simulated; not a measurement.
{"material": "amorphous SiO₂/largely crystalline HfO₂ with an oxide layer of 75% Nb and 25% Sc", "family": "dipole layers between amorphous silica and largely crystalline hafnia", "design": {"dopant": "Sc", "codopant": "Nb", "share": 75}, "added_cations_1e14_per_cm2": {"Nb": 5.44, "Sc": 1.81}, "method": "Learned potentials made this structure. NEP89 quenched the two films, and PET-MAD relaxed them, and then, with every mass set to 25 u, melted the middle of the stack at 5000 K, held it at 3200 K for 4.5 ps, cooled it to 1400 K in 9 ps and then to 100 K, and relaxed it. r²SCAN at 500 eV (PAW, Γ point, dipole correction) then relaxed it for up to 12 steps, towards 0.12 eV/Å. Atoms tagged 0 stayed where the potentials put them, and those tagged 2 moved as one body. The undoped stacks' and crystalline oxides' values were calculated beforehand in the DFT code, with the same PAW files. A threshold shift is the vacuum step of a blank, which is the same stack with a layer of HfO₂, less this stack's.", "check_against_measurements": "This method missed its check: for six elements, differences between mean shifts were 0.32 V off, where 0.25 was allowed and predicting no change gives 0.44. That supports a large change's direction, and not its size. The other quantities are unchecked. No measured shift was compared for Nb. Measured with Sc alone, in other stacks: −0.05 V for a whole film of its oxide, with fixed charge taken out (Adachi et al., ECS Transactions 11(4), 157, 2007).", "limits": "There is no silicon channel, gate metal or fixed charge, and the layer was put at the interface by hand. The potentials have no explicit long-range electrostatics. PET-MAD's energies favour large dipoles more than r²SCAN's do, so it probably exaggerates differences between layers. The slab's free faces can set its gap. The melt's height is fixed by an assumed volume for each oxide, which the added thickness mostly repeats.", "note": "This is one small glass. Its step scatters from glass to glass by 0.6 to 1.2 V, depending on the layer, so only the mean of many is a prediction. A state's shares are as the DFT code divides it among the atoms, and another division would give other shares.", "zero_of_the_shifts": "The blank only adds HfO₂ to HfO₂, which should shift nothing, yet its vacuum step lies 0.26 ± 0.05 V from that of the stack with no layer, for an unknown cause. So the zero of these shifts is unsure by about that much, and those from the blank were mostly more negative than the measured ones. This layer's mean shift is negative from the blank and positive from the stack with no layer, so the calculation doesn't show which way it moves a threshold.", "threshold_shift_of_all_cells_V": {"mean": -0.205, "standard_error": 0.066, "cells": 126, "mean_from_the_stack_with_no_layer": 0.056}, "r2SCAN": {"vacuum_step_hafnia_less_silica_eV": -0.303, "slab_gap_eV": 2.844, "highest_filled_state_shares": {"O": 0.95, "Si": 0.0, "Hf": 0.05, "Nb": 0.0, "Sc": 0.0}, "lowest_empty_state_shares": {"O": 0.33, "Si": 0.01, "Hf": 0.01, "Nb": 0.6, "Sc": 0.05}, "threshold_shift_V": -0.986, "largest_force_left_eV_per_angstrom": 0.109, "dopants": {"Nb": {"effective_coordination_number": 4.2, "oxygen_bond_angstrom": 1.888, "share_of_its_oxygens_on_Si": 0.14, "share_of_its_oxygens_on_Hf": 0.33}, "Sc": {"effective_coordination_number": 4.96, "oxygen_bond_angstrom": 2.082, "share_of_its_oxygens_on_Si": 0.22, "share_of_its_oxygens_on_Hf": 0.22}}, "Si_O_Si_bridges": 46, "oxygens_on_one_Si": 4, "O_O_bonds": 0}, "structure_from_the_learned_potentials": {"cell_angstrom": [10.5, 10.5, 30.0], "elements": "O O O Si O Si Si Si Si O O O Si O O Si O O Si O Si O O Si O Si O Si O Si O O O O O Si O O Si O Si O O O O O O Si O O O O O O O Si O Si Si Si Si O Si O O O O O Si O O O O Hf O Hf Hf O O O O O O O O O Hf Hf O O O Hf O Hf O O O O Hf O Hf O O O Hf O Hf Hf O O O O Hf Hf Hf O Hf Hf O Hf O O O Hf Hf Hf O O O Hf O Hf O O O O O O O O Hf O O O O O O Nb O O O O O Nb O Nb Sc O Nb O O Nb O O O Sc O Nb O O", "tags": "10100111100101111100001100001000111111010101001000010001111010110101010022122122122221112121112222212211211121221221111211112212122111212111122211111111111111111111111111", "positions_angstrom": [[2.651, 5.67, 10.581], [8.64, 5.703, 7.765], [2.505, 9.93, 9.223], [5.654, 4.928, 6.956], [6.681, 10.021, 9.065], [6.016, 0.966, 9.308], [0.115, 5.628, 13.485], [2.115, 6.869, 11.572], [1.681, 4.851, 9.52], [6.353, 4.644, 8.402], [8.553, 8.902, 7.647], [10.099, 2.262, 15.088], [1.719, 0.686, 8.746], [8.124, 0.793, 12.264], [7.562, 6.101, 11.987], [9.065, 10.058, 11.752], [4.639, 0.842, 10.12], [9.446, 3.065, 18.619], [2.967, 1.622, 6.177], [2.766, 3.223, 5.866], [8.082, 9.222, 9.144], [2.188, 3.916, 8.235], [7.672, 7.83, 9.936], [1.486, 2.386, 11.258], [8.873, 7.211, 5.618], [7.969, 4.474, 8.612], [9.904, 9.843, 5.606], [2.728, 4.519, 6.82], [9.663, 4.656, 12.602], [0.227, 0.651, 6.147], [0.451, 7.987, 6.988], [4.494, 1.259, 5.684], [7.441, 3.417, 12.298], [9.117, 9.979, 10.134], [8.473, 4.504, 10.138], [2.81, 8.434, 9.495], [1.14, 1.384, 10.056], [5.932, 8.153, 12.04], [8.563, 2.838, 6.224], [3.018, 2.065, 11.752], [8.208, 5.837, 6.195], [6.996, 1.898, 10.208], [2.876, 1.287, 7.771], [5.569, 1.591, 12.436], [8.455, 3.114, 7.838], [5.592, 3.574, 6.09], [0.784, 6.66, 12.434], [9.53, 8.482, 6.434], [0.432, 0.506, 7.763], [6.58, 5.996, 6.147], [1.726, 0.815, 5.485], [1.67, 8.051, 10.575], [4.114, 5.325, 7.081], [0.811, 6.047, 8.774], [7.326, 1.817, 5.809], [7.34, 7.615, 11.499], [0.565, 2.2, 12.568], [4.248, 1.007, 11.68], [4.391, 8.492, 11.771], [1.43, 6.865, 7.522], [7.037, 1.932, 11.833], [1.761, 5.754, 6.371], [8.304, 4.667, 11.743], [1.066, 3.813, 10.597], [8.563, 4.352, 5.539], [3.378, 7.41, 12.466], [5.712, 1.647, 7.923], [4.266, 8.291, 10.163], [5.797, 2.002, 6.352], [8.422, 8.604, 12.31], [2.737, 7.598, 8.152], [9.898, 2.016, 5.843], [8.216, 3.043, 22.702], [9.69, 10.042, 24.086], [1.235, 7.024, 16.112], [9.691, 3.042, 24.086], [1.852, 8.292, 22.983], [6.818, 8.279, 20.782], [0.485, 4.79, 24.454], [2.965, 6.542, 22.698], [9.292, 6.5, 18.615], [5.686, 6.544, 22.504], [8.544, 1.294, 24.515], [3.293, 4.792, 24.512], [8.214, 6.546, 22.702], [1.424, 4.941, 14.174], [5.442, 3.057, 20.405], [2.9, 8.326, 19.13], [0.485, 8.293, 24.457], [6.628, 7.966, 14.711], [5.685, 10.043, 22.505], [5.433, 10.069, 20.406], [4.325, 1.322, 20.723], [0.195, 6.548, 20.337], [0.439, 3.042, 22.498], [5.734, 1.292, 24.461], [2.968, 3.043, 22.698], [8.545, 8.295, 24.515], [4.439, 3.041, 24.088], [1.509, 6.569, 18.857], [7.103, 1.294, 22.99], [3.292, 1.293, 24.512], [4.3, 4.807, 20.656], [4.563, 9.954, 15.256], [7.104, 4.793, 22.988], [6.088, 8.269, 17.365], [5.368, 6.541, 20.395], [0.22, 9.989, 20.365], [0.436, 10.041, 22.499], [6.834, 4.76, 20.854], [0.437, 6.543, 22.5], [8.546, 4.795, 24.514], [7.899, 8.233, 19.054], [7.101, 8.294, 22.992], [1.854, 4.791, 22.983], [6.836, 6.439, 18.966], [2.89, 4.776, 19.12], [2.921, 1.342, 19.214], [9.54, 4.774, 20.504], [4.436, 10.042, 24.089], [3.055, 1.289, 17.061], [6.914, 3.028, 18.919], [9.57, 1.27, 20.446], [8.017, 4.792, 19.166], [1.853, 1.293, 22.982], [9.69, 6.543, 24.086], [9.493, 8.268, 20.428], [5.734, 4.792, 24.459], [1.57, 4.796, 20.819], [4.437, 6.541, 24.089], [5.689, 3.042, 22.504], [8.035, 1.299, 19.153], [4.011, 6.562, 18.852], [0.76, 10.383, 16.395], [3.292, 8.292, 24.51], [4.291, 8.304, 20.655], [0.485, 1.293, 24.454], [6.841, 1.318, 20.853], [1.553, 8.277, 20.827], [3.124, 8.709, 16.967], [0.272, 3.042, 20.381], [2.964, 10.043, 22.699], [8.213, 10.044, 22.702], [5.733, 8.292, 24.464], [10.494, 10.172, 12.434], [8.302, 4.642, 16.785], [3.967, 9.996, 12.225], [0.299, 0.906, 13.934], [4.087, 3.053, 18.904], [2.98, 4.72, 17.014], [1.574, 1.311, 20.863], [0.371, 4.495, 16.596], [2.026, 0.453, 14.308], [2.445, 5.752, 15.658], [1.592, 10.061, 18.957], [9.531, 3.272, 16.697], [9.938, 6.351, 16.713], [8.919, 8.29, 16.545], [5.173, 8.21, 15.859], [9.238, 10.117, 14.682], [9.365, 9.934, 18.596], [9.506, 10.169, 16.664], [4.08, 10.097, 18.933], [1.59, 3.025, 18.918], [4.06, 6.685, 15.301], [8.522, 8.183, 14.483], [9.617, 6.439, 14.516], [2.87, 10.341, 16.066], [8.55, 1.312, 16.994], [6.92, 10.11, 18.965]]}, "structure_after_r2SCAN": {"cell_angstrom": [10.5, 10.5, 30.0], "elements": "O O O Si O Si Si Si Si O O O Si O O Si O O Si O Si O O Si O Si O Si O Si O O O O O Si O O Si O Si O O O O O O Si O O O O O O O Si O Si Si Si Si O Si O O O O O Si O O O O Hf O Hf Hf O O O O O O O O O Hf Hf O O O Hf O Hf O O O O Hf O Hf O O O Hf O Hf Hf O O O O Hf Hf Hf O Hf Hf O Hf O O O Hf Hf Hf O O O Hf O Hf O O O O O O O O Hf O O O O O O Nb O O O O O Nb O Nb Sc O Nb O O Nb O O O Sc O Nb O O", "tags": "10100111100101111100001100001000111111010101001000010001111010110101010022122122122221112121112222212211211121221221111211112212122111212111122211111111111111111111111111", "positions_angstrom": [[2.721, 5.643, 10.546], [8.64, 5.703, 7.765], [2.44, 9.898, 9.228], [5.654, 4.928, 6.956], [6.681, 10.021, 9.065], [6.028, 0.97, 9.313], [0.236, 5.505, 13.555], [2.237, 6.808, 11.612], [1.692, 4.846, 9.529], [6.353, 4.644, 8.402], [8.553, 8.902, 7.647], [10.14, 2.066, 15.212], [1.719, 0.686, 8.746], [8.151, 0.74, 12.289], [7.594, 6.08, 11.989], [9.108, 10.015, 11.768], [4.648, 0.855, 10.119], [9.814, 2.788, 18.831], [2.967, 1.622, 6.177], [2.766, 3.223, 5.866], [8.082, 9.222, 9.144], [2.188, 3.916, 8.235], [7.713, 7.824, 9.946], [1.513, 2.377, 11.299], [8.873, 7.211, 5.618], [7.969, 4.474, 8.612], [9.904, 9.843, 5.606], [2.728, 4.519, 6.82], [9.74, 4.665, 12.572], [0.227, 0.651, 6.147], [0.451, 7.987, 6.988], [4.494, 1.259, 5.684], [7.53, 3.382, 12.309], [9.124, 9.968, 10.141], [8.486, 4.496, 10.133], [2.82, 8.42, 9.51], [1.182, 1.409, 10.057], [6.015, 8.224, 12.01], [8.563, 2.838, 6.224], [3.06, 2.076, 11.766], [8.208, 5.837, 6.195], [7.027, 1.879, 10.217], [2.876, 1.287, 7.771], [5.612, 1.589, 12.437], [8.455, 3.114, 7.838], [5.592, 3.574, 6.09], [0.98, 6.546, 12.555], [9.53, 8.482, 6.434], [0.432, 0.506, 7.763], [6.58, 5.996, 6.147], [1.726, 0.815, 5.485], [1.738, 7.992, 10.633], [4.114, 5.325, 7.081], [0.811, 6.047, 8.774], [7.326, 1.817, 5.809], [7.408, 7.606, 11.52], [0.633, 2.142, 12.621], [4.282, 1.014, 11.687], [4.463, 8.512, 11.751], [1.43, 6.865, 7.522], [7.089, 1.904, 11.844], [1.761, 5.754, 6.371], [8.362, 4.655, 11.75], [1.103, 3.813, 10.63], [8.563, 4.352, 5.539], [3.527, 7.371, 12.445], [5.712, 1.647, 7.923], [4.299, 8.33, 10.14], [5.797, 2.002, 6.352], [8.506, 8.555, 12.345], [2.737, 7.598, 8.152], [9.898, 2.016, 5.843], [8.577, 2.727, 22.969], [10.05, 9.726, 24.354], [1.35, 6.708, 16.414], [10.052, 2.726, 24.354], [2.213, 7.976, 23.25], [7.202, 7.973, 21.085], [0.846, 4.474, 24.721], [3.326, 6.226, 22.966], [9.699, 6.229, 18.833], [6.047, 6.228, 22.772], [8.905, 0.977, 24.782], [3.654, 4.476, 24.78], [8.575, 6.229, 22.97], [1.458, 4.736, 14.29], [5.802, 2.737, 20.66], [3.29, 7.992, 19.373], [0.846, 7.976, 24.724], [6.76, 7.699, 14.715], [6.046, 9.726, 22.773], [5.804, 9.739, 20.664], [4.693, 0.999, 20.968], [0.606, 6.225, 20.604], [0.8, 2.725, 22.766], [6.094, 0.975, 24.729], [3.328, 2.726, 22.965], [8.906, 7.978, 24.782], [4.8, 2.725, 24.356], [1.936, 6.252, 19.163], [7.463, 0.977, 23.258], [3.653, 0.977, 24.779], [4.673, 4.481, 20.905], [4.534, 9.554, 15.196], [7.465, 4.477, 23.256], [6.068, 7.923, 17.355], [5.747, 6.221, 20.652], [0.628, 9.692, 20.631], [0.797, 9.725, 22.767], [7.202, 4.466, 21.098], [0.798, 6.226, 22.767], [8.906, 4.478, 24.781], [8.359, 7.928, 19.429], [7.461, 7.977, 23.259], [2.215, 4.474, 23.25], [7.233, 6.193, 19.217], [3.262, 4.466, 19.358], [3.3, 1.007, 19.45], [9.909, 4.473, 20.741], [4.797, 9.725, 24.357], [3.383, 0.878, 17.28], [7.301, 2.718, 19.197], [9.943, 0.962, 20.664], [8.382, 4.504, 19.43], [2.214, 0.976, 23.25], [10.051, 6.226, 24.353], [9.887, 7.949, 20.757], [6.095, 4.475, 24.726], [1.936, 4.471, 21.072], [4.798, 6.224, 24.356], [6.049, 2.725, 22.772], [8.394, 0.972, 19.41], [4.418, 6.232, 19.099], [0.996, 9.916, 16.704], [3.653, 7.976, 24.778], [4.672, 7.978, 20.907], [0.845, 0.977, 24.721], [7.212, 0.979, 21.097], [1.938, 7.977, 21.081], [3.347, 8.402, 17.177], [0.646, 2.732, 20.632], [3.325, 9.726, 22.966], [8.574, 9.727, 22.97], [6.093, 7.976, 24.731], [10.539, 10.131, 12.433], [8.52, 4.372, 17.045], [3.995, 10.0, 12.214], [0.352, 0.801, 13.991], [4.469, 2.728, 19.136], [3.156, 4.432, 17.258], [1.941, 0.982, 21.113], [0.572, 4.208, 16.724], [1.983, 0.306, 14.549], [2.482, 5.386, 15.891], [1.964, 9.747, 19.206], [9.732, 2.987, 16.913], [10.004, 6.069, 16.842], [9.015, 8.009, 16.68], [5.235, 7.844, 15.844], [9.517, 9.899, 14.867], [9.756, 9.575, 18.842], [9.735, 9.805, 16.895], [4.463, 9.765, 19.186], [1.958, 2.695, 19.175], [4.048, 6.323, 15.394], [8.638, 8.02, 14.575], [9.757, 6.298, 14.607], [3.003, 9.988, 16.258], [8.868, 0.998, 17.252], [7.301, 9.74, 19.199]]}, "run_times": ["melt and quench of 2 cells with the learned potential PET-MAD, 64 runs (170 atoms): 2,147 to 6,907 s each on 4 vCPUs (AMD EPYC, Intel Xeon).", "r²SCAN relaxation, 126 runs (170 atoms): 148 to 974 s each on 16 vCPUs (AMD EPYC, Intel Xeon).", "HSE06 single point, 4 runs (170 atoms): 543 to 800 s each on 16 vCPUs (AMD EPYC, Intel Xeon)."]}